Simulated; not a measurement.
{"formula": "CaIrIn3", "space_group": "Pnma", "property": "Bader charges", "method": {"name": "r²SCAN, with Bader's analysis of the density", "program": "our DFT code", "known_error": "In our tests on over 100 crystals, our DFT code's and VASP's mean charges of an element differed by 0.01 e in the median, and by about 0.3 e at most, in perchlorates, where our DFT code's match a calculation with all the electrons."}, "notes": ["Sites are numbered by element in the order of the structure's list, and are given only where an element's atoms differ by 0.05 e or more.", "A Bader charge is not an oxidation state: in a salt it's usually smaller, and in an alloy it also counts how the atoms share the space.", "Our own script averages the atoms' charges, and gives any maximum of the density on a bond between two like atoms of a non-metal or metalloid to those atoms.", "Electrons between the atoms, as in an electride, count as an atom's unless the density has a maximum there.", "The values leave out spin–orbit coupling."], "values": {"mean_charges_e": {"Ca": 1.38, "Ir": -1.5, "In": 0.04}, "charges_of_unlike_sites_e": {"In1": 0.21, "In2": -0.13, "In3": 0.05}, "mean_basin_volumes_Å3": {"Ca": 15.6, "Ir": 26.0, "In": 25.3}}, "structure": {"cell": {"a": 9.083, "b": 4.397, "c": 11.777}, "sites": [["Ca", "4c", 0.2025, 0.25, 0.0009], ["Ir", "4c", 0.1194, 0.25, 0.643], ["In", "4c", 0.0563, 0.25, 0.4165], ["In", "4c", 0.348, 0.25, 0.2882], ["In", "4c", 0.4005, 0.25, 0.7045]], "relaxed_in": "r²SCAN", "starting_structure": "a calculated one from the Alexandria database"}, "ground_state": {"method": "r²SCAN", "program": "our DFT code", "energy_above_hull_meV_per_atom": 35, "magnetic_order": "none"}, "run_times": {"this_property": ["Our DFT code, r²SCAN single point with Bader charges (20 atoms, 192 k-points): 39 s on 16 vCPUs (Intel Xeon)."]}}